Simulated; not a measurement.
{"material": "amorphous SiO₂/largely crystalline HfO₂ with an oxide layer of 75% Ti and 25% C", "family": "dipole layers between amorphous silica and largely crystalline hafnia", "design": {"dopant": "Ti", "codopant": "C", "share": 25}, "added_cations_1e14_per_cm2": {"C": 1.81, "Ti": 5.44}, "method": "Learned potentials made this structure. NEP89 quenched the two films, and PET-MAD relaxed them, and then, with every mass set to 25 u, melted the middle of the stack at 5000 K, held it at 3200 K for 4.5 ps, cooled it to 1400 K in 9 ps and then to 100 K, and relaxed it. r²SCAN at 500 eV (PAW, Γ point, dipole correction) then relaxed it for up to 12 steps, towards 0.12 eV/Å. Atoms tagged 0 stayed where the potentials put them, and those tagged 2 moved as one body. The undoped stacks' and crystalline oxides' values were calculated beforehand in the DFT code, with the same PAW files. A threshold shift is the vacuum step of a blank, which is the same stack with a layer of HfO₂, less this stack's. In trials with C alone, no chain of bonds joined the silica to the hafnia in 12 of 16 cells. The shift of such a cell is that of two separate faces with the oxide between them, and not of a bonded gate stack. About half of the carbon was free CO₂.", "check_against_measurements": "This method missed its check: for six elements, differences between mean shifts were 0.32 V off, where 0.25 was allowed and predicting no change gives 0.44. That supports a large change's direction, and not its size. The other quantities are unchecked. No measured shift was compared for C. Measured with Ti alone, in other stacks: about +0.25 V for 1 nm of its oxide (Maeng et al., Applied Physics Letters 96, 082905, 2010).", "limits": "There is no silicon channel, gate metal or fixed charge, and the layer was put at the interface by hand. The potentials have no explicit long-range electrostatics. PET-MAD's energies favour large dipoles more than r²SCAN's do, so it probably exaggerates differences between layers. The slab's free faces can set its gap. The melt's height is fixed by an assumed volume for each oxide, which the added thickness mostly repeats.", "note": "This is one small glass. Its step scatters from glass to glass by 0.6 to 1.2 V, depending on the layer, so only the mean of many is a prediction. A state's shares are as the DFT code divides it among the atoms, and another division would give other shares.", "zero_of_the_shifts": "The blank only adds HfO₂ to HfO₂, which should shift nothing, yet its vacuum step lies 0.26 ± 0.05 V from that of the stack with no layer, for an unknown cause. So the zero of these shifts is unsure by about that much, and those from the blank were mostly more negative than the measured ones. This layer's mean shift is negative from the blank and positive from the stack with no layer, so the calculation doesn't show which way it moves a threshold.", "threshold_shift_of_all_cells_V": {"mean": -0.143, "standard_error": 0.059, "cells": 124, "mean_from_the_stack_with_no_layer": 0.131}, "r2SCAN": {"vacuum_step_hafnia_less_silica_eV": -1.545, "slab_gap_eV": 3.079, "highest_filled_state_shares": {"O": 0.95, "Si": 0.0, "Hf": 0.05, "Ti": 0.0, "C": 0.0}, "lowest_empty_state_shares": {"O": 0.2, "Si": 0.0, "Hf": 0.03, "Ti": 0.77, "C": 0.0}, "threshold_shift_V": -0.132, "largest_force_left_eV_per_angstrom": 0.095, "dopants": {"C": {"effective_coordination_number": 2.98, "oxygen_bond_angstrom": 1.28, "share_of_its_oxygens_on_Si": 0.0, "share_of_its_oxygens_on_Hf": 0.67}, "Ti": {"effective_coordination_number": 4.48, "oxygen_bond_angstrom": 1.881, "share_of_its_oxygens_on_Si": 0.43, "share_of_its_oxygens_on_Hf": 0.48}}, "Si_O_Si_bridges": 41, "oxygens_on_one_Si": 14, "O_O_bonds": 0}, "structure_from_the_learned_potentials": {"cell_angstrom": [10.5, 10.5, 29.0], "elements": "O O O O Si O O Si Si Si O O Si O O O O Si Si O O O O O Si Si O Si O O O O O Si Si Si O Si Si Si Si O O O O O O Si O O O O O O O O O O Si Si Si O O Si O O Si O O O Si O O O Hf O O Hf O O O Hf O O Hf O Hf Hf O O O O Hf Hf Hf O O O Hf Hf O O O O O O O Hf Hf Hf Hf O O Hf Hf O O O O Hf O O Hf Hf O Hf O Hf O O O Hf O O O O O O Hf O O O O O Ti O O C O O Ti O O Ti O O O O Ti O O O Ti O O C Ti O", "tags": "010010111110011101101110100110101000000001110010011010100001000001101110212112121222212221121112211222222211111112221111121121121212121222221211111111111111111111111111", "positions_angstrom": [[6.782, 2.084, 7.421], [9.271, 8.246, 10.55], [2.41, 1.189, 8.218], [6.141, 0.869, 5.181], [0.958, 5.429, 11.932], [6.708, 7.78, 6.45], [5.605, 10.399, 14.735], [0.431, 2.657, 11.212], [9.91, 4.992, 9.622], [4.047, 10.146, 14.813], [3.745, 4.382, 13.226], [4.824, 8.987, 5.302], [7.979, 6.825, 6.868], [5.203, 2.621, 11.896], [4.77, 6.315, 9.436], [0.473, 5.862, 10.475], [10.348, 5.186, 8.103], [2.423, 0.574, 9.718], [8.214, 7.296, 9.797], [9.706, 1.882, 7.824], [1.391, 1.513, 10.587], [3.293, 1.011, 15.389], [8.483, 5.683, 9.968], [5.014, 4.557, 7.618], [5.249, 1.186, 11.089], [10.426, 5.354, 6.488], [1.465, 5.712, 6.036], [9.604, 2.093, 13.983], [2.083, 9.506, 9.312], [2.702, 5.34, 8.313], [9.985, 3.438, 10.126], [10.083, 3.88, 5.931], [9.965, 2.136, 12.43], [9.359, 0.531, 8.658], [7.016, 2.098, 5.808], [4.957, 0.007, 5.909], [5.346, 5.989, 5.36], [6.513, 0.741, 8.278], [1.21, 9.049, 7.941], [5.143, 7.518, 5.969], [9.977, 2.309, 6.277], [6.742, 7.571, 10.47], [9.519, 9.862, 16.298], [4.233, 7.894, 11.563], [9.336, 6.486, 5.992], [7.905, 10.429, 8.297], [3.788, 0.632, 10.595], [2.366, 6.455, 7.186], [0.948, 1.643, 5.942], [6.081, 0.172, 12.028], [6.094, 1.3, 9.716], [7.331, 5.355, 7.057], [10.427, 5.654, 13.147], [8.602, 1.874, 5.468], [3.923, 3.997, 10.265], [1.222, 7.476, 7.732], [6.362, 3.542, 5.408], [3.753, 7.246, 6.832], [2.174, 0.802, 6.622], [5.3, 6.869, 10.855], [5.979, 4.816, 6.338], [10.334, 9.829, 8.217], [5.356, 10.391, 7.507], [4.13, 4.898, 8.934], [1.809, 9.721, 6.594], [0.939, 9.155, 11.78], [4.566, 4.131, 11.816], [3.577, 0.885, 5.802], [9.566, 0.383, 10.3], [5.515, 5.478, 11.745], [9.862, 9.551, 11.323], [8.545, 7.534, 8.187], [7.747, 5.473, 21.992], [6.24, 6.874, 15.747], [2.495, 6.592, 22.289], [1.783, 4.23, 18.845], [8.103, 2.019, 17.64], [9.497, 1.341, 22.29], [2.903, 9.206, 19.482], [7.745, 8.0, 21.8], [3.517, 6.304, 15.663], [4.245, 4.009, 23.389], [4.237, 2.752, 21.806], [5.996, 7.965, 23.752], [2.495, 1.344, 22.29], [5.913, 2.348, 15.656], [5.997, 6.591, 22.284], [4.245, 9.258, 23.387], [2.498, 5.158, 23.819], [9.437, 1.42, 20.04], [0.182, 9.537, 18.94], [0.742, 7.999, 21.803], [6.064, 5.592, 17.422], [9.428, 0.322, 18.228], [4.2, 0.388, 19.63], [5.999, 5.157, 23.812], [0.744, 2.75, 21.808], [7.524, 6.921, 18.174], [7.677, 2.646, 19.65], [5.996, 1.341, 22.289], [9.496, 2.714, 23.76], [2.493, 7.966, 23.758], [5.996, 10.405, 23.815], [2.497, 10.407, 23.816], [4.245, 0.226, 21.997], [7.745, 2.749, 21.805], [4.554, 4.117, 17.161], [7.192, 10.158, 13.527], [8.977, 5.483, 18.689], [9.868, 5.427, 15.068], [4.194, 7.604, 19.689], [2.49, 6.677, 20.247], [7.356, 4.43, 16.337], [0.745, 9.254, 23.387], [7.746, 9.254, 23.386], [9.496, 10.404, 23.817], [9.993, 5.385, 17.074], [1.264, 9.798, 16.193], [5.978, 6.779, 20.245], [7.335, 8.255, 19.696], [2.439, 3.029, 16.458], [7.746, 0.224, 21.998], [2.659, 5.088, 17.29], [0.854, 2.712, 19.625], [9.495, 7.962, 23.755], [1.061, 7.954, 19.538], [2.476, 1.459, 20.154], [7.747, 4.007, 23.385], [6.02, 1.5, 20.137], [9.495, 5.156, 23.814], [3.737, 9.023, 15.977], [0.746, 4.006, 23.392], [5.499, 9.222, 19.57], [5.995, 2.717, 23.757], [7.1, 4.431, 18.913], [0.746, 0.223, 21.997], [0.748, 5.471, 21.999], [2.494, 2.716, 23.762], [9.498, 6.59, 22.285], [4.237, 8.001, 21.803], [9.648, 6.943, 19.947], [4.245, 5.475, 21.998], [8.266, 6.602, 14.87], [1.342, 3.83, 11.886], [2.574, 8.407, 12.403], [1.436, 5.108, 15.297], [9.193, 3.517, 14.732], [0.082, 9.21, 16.054], [4.326, 1.241, 17.884], [8.21, 1.326, 14.402], [2.337, 7.922, 15.993], [1.792, 7.12, 17.668], [7.874, 9.854, 18.781], [2.739, 5.706, 14.112], [2.172, 7.633, 14.136], [3.324, 9.758, 13.395], [0.151, 7.993, 15.729], [2.298, 6.299, 12.224], [1.543, 1.458, 16.176], [4.303, 6.35, 18.128], [0.397, 1.597, 14.831], [6.961, 8.187, 14.104], [7.618, 2.732, 15.958], [0.61, 1.653, 17.804], [8.971, 9.832, 12.635], [7.144, 7.225, 14.921], [4.314, 2.363, 16.514], [9.547, 3.849, 19.667]]}, "structure_after_r2SCAN": {"cell_angstrom": [10.5, 10.5, 29.0], "elements": "O O O O Si O O Si Si Si O O Si O O O O Si Si O O O O O Si Si O Si O O O O O Si Si Si O Si Si Si Si O O O O O O Si O O O O O O O O O O Si Si Si O O Si O O Si O O O Si O O O Hf O O Hf O O O Hf O O Hf O Hf Hf O O O O Hf Hf Hf O O O Hf Hf O O O O O O O Hf Hf Hf Hf O O Hf Hf O O O O Hf O O Hf Hf O Hf O Hf O O O Hf O O O O O O Hf O O O O O Ti O O C O O Ti O O Ti O O O O Ti O O O Ti O O C Ti O", "tags": "010010111110011101101110100110101000000001110010011010100001000001101110212112121222212221121112211222222211111112221111121121121212121222221211111111111111111111111111", "positions_angstrom": [[6.782, 2.084, 7.421], [9.34, 8.223, 10.534], [2.41, 1.189, 8.218], [6.141, 0.869, 5.181], [1.084, 5.423, 11.823], [6.708, 7.78, 6.45], [5.785, 10.273, 14.736], [0.508, 2.658, 11.131], [9.933, 4.989, 9.613], [4.221, 10.031, 14.734], [3.813, 4.314, 13.159], [4.824, 8.987, 5.302], [7.979, 6.825, 6.868], [5.273, 2.577, 11.87], [4.793, 6.303, 9.421], [0.517, 5.875, 10.414], [10.348, 5.186, 8.103], [2.47, 0.545, 9.7], [8.267, 7.285, 9.792], [9.706, 1.882, 7.824], [1.447, 1.479, 10.567], [3.465, 0.925, 15.211], [8.514, 5.672, 9.983], [5.014, 4.557, 7.618], [5.294, 1.14, 11.081], [10.426, 5.354, 6.488], [1.465, 5.712, 6.036], [9.735, 2.043, 13.865], [2.12, 9.485, 9.288], [2.702, 5.34, 8.313], [10.044, 3.431, 10.068], [10.083, 3.88, 5.931], [10.014, 2.146, 12.311], [9.359, 0.531, 8.658], [7.016, 2.098, 5.808], [4.957, 0.007, 5.909], [5.346, 5.989, 5.36], [6.513, 0.741, 8.278], [1.21, 9.049, 7.941], [5.143, 7.518, 5.969], [9.977, 2.309, 6.277], [6.8, 7.556, 10.453], [9.645, 9.748, 16.018], [4.345, 7.875, 11.519], [9.336, 6.486, 5.992], [7.905, 10.429, 8.297], [3.834, 0.582, 10.586], [2.366, 6.455, 7.186], [0.948, 1.643, 5.942], [6.15, 0.125, 11.997], [6.121, 1.302, 9.712], [7.331, 5.355, 7.057], [10.621, 5.648, 13.089], [8.602, 1.874, 5.468], [3.964, 3.964, 10.241], [1.222, 7.476, 7.732], [6.362, 3.542, 5.408], [3.753, 7.246, 6.832], [2.174, 0.802, 6.622], [5.382, 6.827, 10.823], [5.979, 4.816, 6.338], [10.334, 9.829, 8.217], [5.356, 10.391, 7.507], [4.13, 4.898, 8.934], [1.809, 9.721, 6.594], [1.04, 9.146, 11.708], [4.647, 4.082, 11.763], [3.577, 0.885, 5.802], [9.601, 0.365, 10.29], [5.598, 5.427, 11.693], [9.959, 9.528, 11.283], [8.545, 7.534, 8.187], [7.959, 5.34, 21.745], [6.361, 6.818, 15.555], [2.707, 6.459, 22.042], [1.996, 4.081, 18.648], [8.271, 1.921, 17.41], [9.709, 1.208, 22.043], [3.078, 9.108, 19.267], [7.957, 7.866, 21.553], [3.669, 6.247, 15.491], [4.457, 3.876, 23.142], [4.449, 2.619, 21.559], [6.208, 7.832, 23.505], [2.707, 1.211, 22.043], [6.06, 2.315, 15.391], [6.209, 6.458, 22.037], [4.457, 9.125, 23.14], [2.71, 5.025, 23.572], [9.638, 1.266, 19.784], [0.348, 9.385, 18.613], [0.954, 7.866, 21.556], [6.24, 5.508, 17.231], [9.598, 0.203, 17.963], [4.413, 0.286, 19.387], [6.211, 5.024, 23.566], [0.956, 2.617, 21.561], [7.724, 6.813, 17.949], [7.874, 2.519, 19.418], [6.209, 1.208, 22.042], [9.708, 2.581, 23.514], [2.705, 7.833, 23.511], [6.208, 10.272, 23.568], [2.709, 10.274, 23.57], [4.457, 0.094, 21.75], [7.957, 2.616, 21.558], [4.727, 4.038, 16.935], [7.311, 10.092, 13.447], [9.135, 5.358, 18.538], [9.995, 5.399, 14.974], [4.385, 7.513, 19.452], [2.694, 6.564, 20.008], [7.537, 4.392, 16.125], [0.958, 9.121, 23.14], [7.958, 9.121, 23.139], [9.709, 10.271, 23.57], [10.168, 5.276, 16.953], [1.386, 9.7, 15.916], [6.174, 6.662, 19.992], [7.53, 8.144, 19.456], [2.615, 2.948, 16.23], [7.958, 0.091, 21.752], [2.832, 4.984, 17.096], [1.053, 2.57, 19.394], [9.707, 7.83, 23.508], [1.258, 7.863, 19.336], [2.679, 1.335, 19.912], [7.96, 3.874, 23.138], [6.225, 1.368, 19.903], [9.707, 5.024, 23.568], [3.862, 8.947, 15.914], [0.958, 3.873, 23.145], [5.698, 9.116, 19.321], [6.207, 2.584, 23.51], [7.272, 4.299, 18.71], [0.958, 0.09, 21.75], [0.96, 5.338, 21.752], [2.707, 2.583, 23.515], [9.71, 6.457, 22.038], [4.449, 7.868, 21.556], [9.835, 6.826, 19.755], [4.457, 5.342, 21.751], [8.398, 6.575, 14.703], [1.443, 3.824, 11.773], [2.695, 8.373, 12.293], [1.57, 5.067, 15.226], [9.38, 3.461, 14.628], [0.213, 9.097, 15.806], [4.53, 1.164, 17.656], [8.338, 1.286, 14.289], [2.464, 7.839, 15.852], [1.943, 7.009, 17.491], [8.061, 9.742, 18.535], [2.824, 5.662, 13.984], [2.295, 7.578, 13.999], [3.501, 9.671, 13.317], [0.29, 7.857, 15.56], [2.443, 6.268, 12.071], [1.715, 1.37, 15.956], [4.472, 6.254, 17.906], [0.555, 1.492, 14.619], [7.055, 8.088, 13.865], [7.756, 2.676, 15.765], [0.795, 1.539, 17.566], [9.117, 9.805, 12.624], [7.261, 7.161, 14.724], [4.483, 2.295, 16.29], [9.737, 3.709, 19.468]]}, "run_times": ["melt and quench of 2 cells with the learned potential PET-MAD, 64 runs (168 atoms): 2,254 to 6,858 s each on 4 vCPUs (AMD EPYC, Intel Xeon).", "r²SCAN relaxation, 124 runs (168 atoms): 97 to 1,110 s each on 16 vCPUs (AMD EPYC, Intel Xeon).", "HSE06 single point, 4 runs (168 atoms): 434 to 783 s each on 16 vCPUs (AMD EPYC, Intel Xeon)."]}